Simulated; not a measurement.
{"formula": "K3Pb2PaS6", "space_group": "C2/m", "property": "electric field gradients and quadrupole couplings", "method": {"name": "r²SCAN+rVV10", "program": "dft", "known_error": "In our tests on 74 crystals, 83 quadrupole couplings of various elements lay typically 10% from the measured ones, and within 25% four times in five, though small ones can be far off."}, "notes": ["The gradients are for atoms at rest. Vzz is the tensor's principal value of largest size. A coupling is the size of eQVzz/h, for the isotope's tabulated quadrupole moment Q (Stone, IAEA, INDC(NDS)-0833, 2021). A site's number counts its element's sites in the structure's order. The gradients are calculated with harder PAW data than usual, which can change the gradients at elements other than Pa by about a tenth.", "Spin–orbit coupling is left out, which can move the gradients at and beside Pb and Pa. In our tests it moved some heavy elements' by next to nothing, and Bi's in Bi₂Se₃ by over half.", "The remaining notes are on the crystal's structure and ground state.", "Few compounds of Pa have been made, so a missing competing phase is likelier than usual.", "Without spin–orbit coupling, the gap in r²SCAN+rVV10 of a compound of Pb, Bi or Po can be far wider than the real one, as it is in PbTe and Bi₂Te₃.", "With spin–orbit coupling a gap in r²SCAN+rVV10 is usually too narrow, so it needn't be nearer the real one than the gap without."], "caution": "Some of these results are doubtful; see the notes after them.", "structure": {"cell": {"a": 7.301, "b": 12.615, "c": 7.555, "beta": 108.76}, "sites": [["K", "2a", 0, 0, 0], ["K", "4g", 0, 0.3242, 0], ["Pb", "4h", 0, 0.1653, 0.5], ["Pa", "2d", 0, 0.5, 0.5], ["S", "4i", 0.2698, 0, 0.712], ["S", "8j", 0.2214, 0.3485, 0.7102]], "relaxed_in": "r²SCAN+rVV10", "starting_structure": "a calculated one from the Alexandria database"}, "values": {"sites": {"K1": {"Vzz_1e21_V_per_m2": -2.11, "asymmetry": 0.52, "isotope": "39K", "quadrupole_coupling_size_MHz": 3.07, "highest_NQR_line_MHz": 1.6}, "K2": {"Vzz_1e21_V_per_m2": -1.4, "asymmetry": 0.12, "isotope": "39K", "quadrupole_coupling_size_MHz": 2.05, "highest_NQR_line_MHz": 1.03}, "Pb": {"Vzz_1e21_V_per_m2": 0.45, "asymmetry": 0.86}, "Pa": {"Vzz_1e21_V_per_m2": 8.63, "asymmetry": 0.03, "Vzz_axis": "at 55° to its shortest bond (to S)"}, "S1": {"Vzz_1e21_V_per_m2": -3.06, "asymmetry": 0.13, "isotope": "33S", "quadrupole_coupling_size_MHz": 5.13, "highest_NQR_line_MHz": 2.57}, "S2": {"Vzz_1e21_V_per_m2": -2.79, "asymmetry": 0.04, "isotope": "33S", "quadrupole_coupling_size_MHz": 4.68, "highest_NQR_line_MHz": 2.34}}}, "ground_state": {"method": "r²SCAN+rVV10", "program": "dft", "energy_above_hull_meV_per_atom": 0, "magnetic_order": "none"}, "notes_on_the_results": {"notes": ["Where the asymmetry is near 1, Vzz's sign and axis say little."]}, "run_times": {"this_property": ["r²SCAN+rVV10 single point with electric field gradients (12 atoms, 5×5×5 k-mesh, 800 eV cutoff): 61 s on 16 vCPUs (Intel Xeon)."]}}